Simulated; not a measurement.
{"formula": "ScMn6Sn6", "space_group": "P6/mmm", "property": "Mössbauer parameters", "of": {"nucleus": "119Sn"}, "method": {"name": "r²SCAN", "program": "dft", "known_error": "In our tests its isomer shifts missed 27 measured ones by 0.12 mm/s on average, and its splittings were typically a quarter off, and too large for tin(II)."}, "notes": ["The parameters are for atoms at rest. Velocities are for the γ ray of 23.87 keV. The splitting has the sign of eQVzz, for the excited level's tabulated quadrupole moment Q of −132 mb (Stone, IAEA, INDC(NDS)-0833, 2021). A site's number counts its element's sites in the structure's order.", "The hyperfine field rests on the calculated magnetic order, leaves out its orbital and dipolar parts, and isn't given as a value. At Sb in Pd₂MnSb it was 15% too large (Phys. Rev. C 13, OSTI 7362589).", "The isomer shift is against CaSnO₃ or SnO₂, from the density at the nucleus by a straight line that is fitted to the measured shifts of 27 sites. How well it ranks similar crystals hasn't been tested.", "Spin–orbit coupling is left out, which can move the gradients at and beside Sn. In our tests it moved some heavy elements' by next to nothing, and Bi's in Bi₂Se₃ by over half.", "The gradients are those of the magnetic state, whose order, uneven filling of the orbitals or slight distortion can give a site a gradient or an asymmetry that the structure's symmetry forbids.", "The remaining notes are on the crystal's structure and ground state.", "r²SCAN can give a metal moments that are too large, or that the real one lacks, and can choose the wrong order.", "r²SCAN's large moments on Mn made several metals' volumes over 5% too large in our tests."], "caution": "The crystal's structure or ground state is in some doubt; see the notes after the results.", "structure": {"cell": {"a": 5.57, "c": 9.061}, "sites": [["Sc", "1a", 0, 0, 0], ["Mn", "6i", 0.5, 0, 0.2466], ["Sn", "2c", "1/3", "2/3", 0], ["Sn", "2d", "1/3", "2/3", 0.5], ["Sn", "2e", 0, 0, 0.3324]], "relaxed_in": "r²SCAN", "starting_structure": "a calculated one from the Materials Project"}, "values": {"sites": {"Sn1": {"isomer_shift_mm_per_s": 1.73, "quadrupole_splitting_mm_per_s": 1.2, "Vzz_1e21_V_per_m2": -14.5, "asymmetry": 0.01, "Vzz_axis": "along c", "contact_hyperfine_field_T": null}, "Sn2": {"isomer_shift_mm_per_s": 2.03, "quadrupole_splitting_mm_per_s": 1.64, "Vzz_1e21_V_per_m2": -19.7, "asymmetry": 0.09, "Vzz_axis": "along c", "contact_hyperfine_field_T": null}, "Sn3": {"isomer_shift_mm_per_s": 1.91, "quadrupole_splitting_mm_per_s": -0.12, "Vzz_1e21_V_per_m2": 1.42, "asymmetry": 0.4, "Vzz_axis": "at 38° to its shortest bond (to Mn)", "contact_hyperfine_field_T": null}}, "mean_isomer_shift_mm_per_s": 1.89}, "ground_state": {"method": "r²SCAN", "program": "dft", "energy_above_hull_meV_per_atom": 3, "magnetic_order": "antiferromagnetic", "kind_of_order_is_decided_in_this_method": false}, "notes_on_the_results": {"notes": ["At Sn1 the calculation gives a contact hyperfine field of size 2.1 T.", "At Sn2 the calculation gives a contact hyperfine field of size 9.9 T.", "At Sn3 the calculation gives a contact hyperfine field of size 12.4 T.", "By Löwdin's projections, Sn1's valence shell holds 1.46 s and 3.29 p electrons, of which the p orbital along the axis of Vzz holds 1.22 electrons, and the two across it 1.03 each on average; Sn2's valence shell holds 1.54 s and 2.90 p electrons, of which the p orbital along the axis of Vzz holds 1.18 electrons, and the two across it 0.86 each on average; Sn3's valence shell holds 1.53 s and 3.08 p electrons, of which the p orbital along the axis of Vzz holds 1.00 electrons, and the two across it 1.04 each on average. These counts move charge from anions to cations, so they compare only between sites with like neighbours, and to about 0.03 electron. In our tests such counts followed large changes of a gradient, but not always those of about 10%. In a few test crystals an s electron was worth about +3.6 mm/s of shift, and a p electron −0.4.", "The remaining notes are on the crystal's structure and ground state.", "The magnetic order is undecided, since the lowest states are too close to rank with confidence.", "In its magnetic order, a distortion strains the crystal by up to 0.7% and shifts atoms by up to 0.03 Å, which is averaged out in the structure that is given."]}, "run_times": {"this_property": ["r²SCAN single point with electric field gradients, 2 runs (26 atoms, spin-polarised): 1.8 min (120 k-points) and 2.3 min (243 k-points) on 16 vCPUs (AMD EPYC).", "r²SCAN single point (26 atoms, 300 k-points, spin-polarised): 4.0 min on 16 vCPUs (AMD EPYC).", "Together these used 2.1 vCPU-hours."]}}